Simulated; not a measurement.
{"formula": "Cs2CaCdP2", "space_group": "P-4m2", "property": "effective masses", "method": {"name": "r²SCAN+rVV10 without spin–orbit coupling or phonons, as the bare bands' conductivity masses, averaged over each edge's carriers at 300 K", "program": "The DFT code and BoltzTraP2 26.3.1", "known_error": "In our tests against HSE06 with spin–orbit coupling, r²SCAN's mean masses were 8% off for the electrons of 12 semiconductors and 13% off for the holes of nine, which were mostly too light."}, "notes": ["A carrier's mass is the harmonic mean over directions.", "The distance to the next band is the least at one k-point, among the states within 0.1 eV of the edge.", "Spin–orbit coupling splits a degenerate valence top, and can make the holes' density-of-states mass lighter.", "The remaining notes are on the crystal's structure and ground state.", "The gap in r²SCAN+rVV10 is typically 20 to 30% too narrow, by our tests."], "structure": {"cell": {"a": 4.729, "c": 8.316}, "sites": [["Cs", "2g", 0, 0.5, 0.3638], ["Ca", "1a", 0, 0, 0], ["Cd", "1b", 0.5, 0.5, 0], ["P", "2g", 0, 0.5, 0.8195]], "relaxed_in": "r²SCAN+rVV10", "starting_structure": "a calculated one from the Open Quantum Materials Database"}, "values": {"electron_mass_mₑ": 0.27, "electron_masses_by_direction_mₑ": {"in the ab plane": 0.21, "along c": 0.56}, "electron_density_of_states_mass_mₑ": 0.28, "effective_density_of_conduction_states_at_300_K_per_cm3": 3.7e+18, "conduction_bottom_at": "Γ", "distance_to_the_next_conduction_band_eV": 0.72, "hole_mass_mₑ": 1.8, "hole_masses_by_direction_mₑ": {"in the ab plane": 1.4, "along c": 5.5}, "hole_density_of_states_mass_mₑ": 3.6, "effective_density_of_valence_states_at_300_K_per_cm3": 1.7e+20, "valence_top_at": "Z", "distance_to_the_next_valence_band_eV": 0.0}, "ground_state": {"method": "r²SCAN+rVV10", "program": "dft", "energy_above_hull_meV_per_atom": 0, "magnetic_order": "none"}, "notes_on_the_results": {"notes": ["Two bands meet at the valence top, to within 5 meV."]}, "run_times": {"this_property": ["r²SCAN+rVV10 single point with band energies, 2 runs (6 atoms, 75 k-points): 14 s (bands at 40 k-points) and 18 s (bands at 126 k-points) on 4 vCPUs (AMD EPYC).", "r²SCAN+rVV10 single point with band energies, 4 runs (6 atoms, 75 k-points): from 8 s (bands at 163 k-points) to 12 s (bands at 320 k-points) on 16 vCPUs (AMD EPYC), summing to 39 s.", "BoltzTraP2, band interpolation and Boltzmann transport (6 atoms, 4 bands, 545 irreducible k-points): 12 s on 4 vCPUs (Intel Xeon).", "Together these used 13 vCPU-minutes."]}}